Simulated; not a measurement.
{"property": "migration barrier of a dopant or an impurity", "host": "GeO2", "host_structure": "α-quartz", "guest": "Si", "defect": "interstitial Si", "charge": 4, "unpaired_electrons": 0, "choice_of_charge": "A rough first look in r²SCAN tried the charges +4, +2 and 0. This one was taken as the lowest of those over part of the gap. It needn't be the stable one at a given Fermi level.", "definition": "The highest point of the lowest path that was found on which the guest can travel without end in at least one direction, counted from the defect's lowest form (a form is a relaxed local minimum), at a fixed charge and spin. As for diffusion in equilibrium, the path needn't pass through that form, though a guest that starts there has to get out of it first. The guest may take a host atom's site while that atom stays beside it (within 3.3 Å for the lowest form, unless the path has a lower one, and about 4.7 Å on the way, or 0.3 Å more in the larger cell). It leaves out the energy to form the defect, and any trapping at others.", "method": "Plane-wave PAW DFT in our DFT code, on the host's r²SCAN lattice, with the supercell fixed and all atoms free. Forms were relaxed from many starts and joined by climbing-image elastic bands, in r²SCAN at 420 eV, in 72 sites with one mean-value k-point. The search then went on from its low forms and hops in 243 sites with the Γ point. In all it took 296 relaxations and 323 bands in r²SCAN. r²SCAN's barrier is from single points on the deciding structures, at 520 eV with one mean-value k-point. HSE06's adds to each of those the change from r²SCAN to HSE06 in the 72-site cell, where both relaxed the forms and the bands. HSE06 had no search of its own. The barrier has no spin polarisation. Single points at 420 eV, with the searches' k-points, then tested the lowest form and the highest saddle against r²SCAN's triplet and, if that lay under 2.5 eV above, against a start with opposite spins. Warnings about magnetism can come from those. A charged cell has a uniform background, and no correction, which would nearly cancel in a barrier. There is no zero-point, thermal, spin–orbit or added dispersion term.", "known_errors": "Against measured barriers of interstitials, r²SCAN missed 13 in covalent semiconductors, mostly silicon, by 0.11 eV on average (at worst 0.75 too low); 5 of H, Li and He in TiO₂, SnO₂ and In₂O₃ by 0.42 eV on average (at worst 1.15 too low); and 10 loosely measured ones, most in nitrides, by 0.43 eV on average (at worst 1.15 too low). HSE06 did about as well. None was of a halogen or in HfO₂, ZrO₂ or Al₂O₃, and a measured barrier can include trapping or be along a harder direction. The search can miss a lower form or path. A second one, with other random starts and twice the effort, moved 3 of 97 barriers by over 0.1 eV. VASP, on the same structures, came within 0.02 eV of 18 r²SCAN barriers of closed-shell defects in hosts with a gap, on average, and 0.11 at worst.", "doubts": ["Some of these results are doubtful; see the notes after them."], "migration_barrier_eV": {"r2SCAN": 1.43, "HSE06": null}, "r2SCAN_barrier_is_for_travel": "along [0 0 1]", "why_null": {"HSE06": "In the smaller cell the highest point of its hop was an end that had to be held in place, so HSE06's change wasn't taken at a saddle."}, "directions": {"about": "These are r²SCAN's as relaxed, and those by extent count from form A. Directions and planes are in the conventional cell, and stand for their equivalents, which together may span more dimensions than one path does. All but the lowest had a lighter search, and so are upper bounds.", "r2SCAN_barriers_by_extent_of_travel_eV": {"along [0 0 1]": 1.43, "in all three dimensions": 1.83}, "if_it_never_rests_on_a_host_site": {"r2SCAN_barrier_eV": 1.71, "from_a_form_whose_r2SCAN_energy_is_eV": 0.12, "which_is": "Si between the sites, with a displaced Ge atom 3.2 Å from it. Nearest to the guest are 4 O at 1.57 to 1.74 Å."}}, "path": {"about": "Structures and energies here are r²SCAN's as relaxed, before the final single points, and energies count from form A. A letter stands for all of a form's copies by symmetry, and a hop may be taken either way. Up to five of the lowest forms are listed, with those on the path. Other atoms than those named may lie well off their sites.", "forms": {"A": {"r2SCAN_energy_eV": 0.0, "is": "Si on a site of Ge, with a displaced Ge atom 3.0 Å from it. Nearest to the guest are 4 O at 1.60 to 1.67 Å."}, "B": {"r2SCAN_energy_eV": 0.08, "is": "Si on a site of Ge, with a displaced Ge atom 3.0 Å from it. Nearest to the guest are 4 O at 1.60 to 1.66 Å."}, "C": {"r2SCAN_energy_eV": 0.09, "is": "Si on a site of Ge, with a displaced Ge atom 4.8 Å from it. Nearest to the guest are 4 O at 1.60 to 1.66 Å."}, "D": {"r2SCAN_energy_eV": 0.12, "is": "Si between the sites, with a displaced Ge atom 3.2 Å from it. Nearest to the guest are 4 O at 1.57 to 1.74 Å."}, "E": {"r2SCAN_energy_eV": 0.16, "is": "Si between the sites, with a displaced Ge atom 2.9 Å from it. Nearest to the guest are 4 O at 1.59 to 1.74 Å."}, "F": {"r2SCAN_energy_eV": 0.25, "is": "Si on a site of Ge, with a displaced Ge atom 3.2 Å from it. Nearest to the guest are 4 O at 1.61 to 1.67 Å."}, "G": {"r2SCAN_energy_eV": 0.32, "is": "Si on a site of Ge, with a displaced Ge atom 3.1 Å from it. Nearest to the guest are 4 O at 1.61 to 1.65 Å."}, "H": {"r2SCAN_energy_eV": 0.43, "is": "Si on a site of Ge, with a displaced Ge atom 3.0 Å from it. Nearest to the guest are 4 O at 1.61 to 1.68 Å."}, "I": {"r2SCAN_energy_eV": 0.44, "is": "Si on a site of Ge, with a displaced Ge atom 3.0 Å from it. Nearest to the guest are 4 O at 1.59 to 1.67 Å."}, "J": {"r2SCAN_energy_eV": 0.44, "is": "Si between the sites, with a displaced Ge atom 3.1 Å from it. Nearest to the guest are 4 O at 1.57 to 1.74 Å."}, "K": {"r2SCAN_energy_eV": 0.56, "is": "Si between the sites, with a displaced Ge atom 3.1 Å from it. Nearest to the guest are 4 O at 1.56 to 1.73 Å."}, "L": {"r2SCAN_energy_eV": 0.56, "is": "Si on a site of Ge, with a displaced Ge atom 2.6 Å from it. Nearest to the guest are 4 O at 1.55 to 1.74 Å."}, "M": {"r2SCAN_energy_eV": 0.69, "is": "Si on a site of Ge, with a displaced Ge atom 3.1 Å from it. Nearest to the guest are 4 O at 1.61 to 1.66 Å."}, "N": {"r2SCAN_energy_eV": 0.86, "is": "Si between the sites, with a displaced Ge atom 3.1 Å from it. Nearest to the guest are 4 O at 1.57 to 1.73 Å."}, "O": {"r2SCAN_energy_eV": 0.87, "is": "Si between the sites, with a displaced Ge atom 3.9 Å from it. Nearest to the guest are 4 O at 1.56 to 1.74 Å."}, "P": {"r2SCAN_energy_eV": 0.95, "is": "Si between the sites. Nearest to the guest are 4 O at 1.56 to 1.74 Å."}, "Q": {"r2SCAN_energy_eV": 1.06, "is": "Si between the sites. Nearest to the guest are 4 O at 1.58 to 1.76 Å."}, "R": {"r2SCAN_energy_eV": 1.14, "is": "Si between the sites. Nearest to the guest are 4 O at 1.59 to 1.75 Å."}, "S": {"r2SCAN_energy_eV": 1.23, "is": "Si between the sites. Nearest to the guest are 4 O at 1.58 to 1.74 Å."}, "T": {"r2SCAN_energy_eV": 1.28, "is": "Si between the sites. Nearest to the guest are 4 O at 1.57 to 1.74 Å."}}, "hops": [{"hop": 1, "between": ["H", "A"], "largest_moves": "Ge by 1.1 Å", "r2SCAN_energies_along_it_eV": [0.43, 0.53, 0.29, 0.04, 0.0]}, {"hop": 2, "between": ["M", "H"], "largest_moves": "Ge by 0.7 Å and O by 0.7 Å", "r2SCAN_energies_along_it_eV": [0.69, 0.76, 0.83, 0.57, 0.43]}, {"hop": 3, "between": ["G", "M"], "largest_moves": "Ge by 1.1 Å", "r2SCAN_energies_along_it_eV": [0.32, 0.43, 0.85, 0.73, 0.69]}, {"hop": 4, "between": ["F", "G"], "largest_moves": "O by 0.6 Å", "r2SCAN_energies_along_it_eV": [0.25, 0.26, 0.3, 0.32, 0.32]}, {"hop": 5, "between": ["C", "F"], "largest_moves": "Ge by 1.1 Å", "r2SCAN_energies_along_it_eV": [0.09, 0.18, 0.55, 0.33, 0.25]}, {"hop": 6, "between": ["I", "C"], "largest_moves": "Ge by 1.1 Å", "r2SCAN_energies_along_it_eV": [0.43, 0.53, 0.33, 0.12, 0.09]}, {"hop": 7, "between": ["B", "I"], "largest_moves": "Ge by 1.1 Å", "r2SCAN_energies_along_it_eV": [0.08, 0.11, 0.35, 0.53, 0.44]}, {"hop": 8, "between": ["B", "E"], "largest_moves": "Si by 1.6 Å and Ge by 1.3 Å", "r2SCAN_energies_along_it_eV": [0.08, 0.24, 1.06, 1.03, 1.36, 0.36, 0.16]}, {"hop": 9, "between": ["J", "E"], "largest_moves": "Ge by 1.5 Å and Ge by 1.1 Å", "r2SCAN_energies_along_it_eV": [0.44, 0.51, 0.67, 0.9, 0.92, 0.41, 0.16]}, {"hop": 10, "between": ["L", "J"], "largest_moves": "Si by 1.4 Å", "r2SCAN_energies_along_it_eV": [0.56, 0.65, 1.3, 0.56, 0.44]}, {"hop": 11, "between": ["D", "L"], "largest_moves": "Si by 1.3 Å", "r2SCAN_energies_along_it_eV": [0.12, 0.27, 1.0, 0.63, 0.56]}, {"hop": 12, "between": ["K", "D"], "largest_moves": "Ge by 1.2 Å", "r2SCAN_energies_along_it_eV": [0.56, 0.73, 0.46, 0.19, 0.12]}, {"hop": 13, "between": ["K", "O"], "largest_moves": "Si by 1.1 Å", "r2SCAN_energies_along_it_eV": [0.56, 0.72, 1.31, 0.95, 0.87]}, {"hop": 14, "between": ["Q", "O"], "largest_moves": "Ge by 1.0 Å", "r2SCAN_energies_along_it_eV": [1.06, 1.22, 1.05, 0.91, 0.87]}, {"hop": 15, "between": ["T", "Q"], "largest_moves": "Ge by 0.8 Å", "r2SCAN_energies_along_it_eV": [1.28, 1.34, 1.23, 1.08, 1.06]}, {"hop": 16, "between": ["T", "S"], "largest_moves": "O by 0.4 Å, Ge by 0.3 Å and O by 0.3 Å", "r2SCAN_energies_along_it_eV": [1.28, 1.28, 1.27, 1.24, 1.23]}, {"hop": 17, "between": ["S", "R"], "largest_moves": "Ge by 0.8 Å", "r2SCAN_energies_along_it_eV": [1.23, 1.38, 1.16, 1.15, 1.14]}, {"hop": 18, "between": ["R", "P"], "largest_moves": "Ge by 1.1 Å", "r2SCAN_energies_along_it_eV": [1.14, 1.43, 1.15, 0.98, 0.95], "is_the_highest": true}, {"hop": 19, "between": ["P", "N"], "largest_moves": "Si by 1.0 Å", "r2SCAN_energies_along_it_eV": [0.95, 1.05, 1.41, 0.99, 0.86]}, {"hop": 20, "between": ["N", "J"], "largest_moves": "Ge by 1.3 Å", "r2SCAN_energies_along_it_eV": [0.86, 1.07, 0.8, 0.48, 0.44]}], "a_sequence_of_hops_that_repeats": [1, 2, 3, 4, 5, 6, 7, 8, 9, 10, 11, 12, 13, 14, 15, 16, 17, 18, 19, 20, 9, 8, 7, 6, 5, 4, 3, 2, 1], "at_the_highest_saddle": "Nearest to the guest are 4 O at 1.57 to 1.75 Å."}, "r2SCAN_as_relaxed_by_sites_in_the_supercell_eV": {"72": 1.57, "243": 1.43}, "structures": {"about": "The cells are the host's r²SCAN ones. The atoms are those within 4.5 Å of the guest, in Å from it, as r²SCAN relaxed them. The saddle needn't lie beside the lowest form.", "space_group": "P3_121 (152)", "conventional_cell_ang": [[4.986, 0.0, 0.0], [-2.493, 4.318, 0.0], [0.0, 0.0, 5.677]], "supercell_ang": [[-7.48, 12.955, 0.0], [-7.48, -12.955, 0.0], [0.0, 8.637, 17.032]], "lowest_form": ["Si 0.00 0.00 0.00", "O -0.41 1.41 0.64", "O -0.67 -0.29 -1.44", "O -0.45 -1.21 1.03", "O 1.66 -0.17 -0.06", "Ge 2.53 -0.98 1.24", "Ge 0.04 -2.86 0.98", "Ge -2.35 -0.14 -1.96", "Ge -1.54 2.05 1.83", "O -3.20 0.43 -0.54", "O 1.80 -2.76 0.51", "O 2.63 0.70 2.27", "O -2.65 0.80 2.34", "O -0.56 2.66 -2.51", "O 2.06 -1.60 2.82", "O -0.78 -3.83 -0.39", "O 2.16 -1.78 -2.84", "O -3.03 -2.62 0.58", "O -0.59 2.53 3.20", "O -2.96 -1.69 -2.47", "O -2.57 0.92 -3.32", "O 2.34 3.40 1.23", "O -2.53 3.32 1.18", "O -0.90 -0.46 4.24", "O 2.52 0.93 -3.47", "O -0.42 -3.69 2.36", "O -0.15 -0.78 -4.37", "Ge 3.47 2.22 1.77"], "highest_saddle": ["Si 0.00 0.00 0.00", "O -1.55 0.27 0.04", "O 0.38 -0.76 -1.36", "O 0.96 -0.52 1.24", "O 0.82 1.55 0.03", "Ge 2.53 1.11 0.54", "O -1.36 -2.63 0.04", "Ge -2.89 0.70 1.13", "O 3.24 0.13 -0.62", "Ge 1.16 -1.55 -2.70", "Ge 1.13 -1.55 2.74", "Ge 0.97 3.04 -1.13", "O -2.02 1.14 2.57", "O 0.25 2.44 -2.55", "Ge -1.37 -3.18 -1.63", "O 0.64 -3.14 2.21", "O 2.99 1.35 2.14", "Ge -0.38 -3.78 0.99", "O -2.30 -2.03 -2.48", "O 2.72 2.75 -1.16", "O -2.12 3.20 -1.46", "O -2.03 1.07 -3.42", "O 2.72 -2.12 -2.25", "O -1.43 3.62 1.48", "O 0.27 -0.88 4.08", "Ge 3.78 -1.52 -0.98", "O 0.33 2.48 3.39", "O -3.90 -0.65 1.46", "O 0.05 -3.02 -2.95", "Ge -1.35 2.70 2.99", "Ge -1.46 2.64 -2.98", "O 0.44 -4.24 -0.54", "O 3.51 -2.45 0.45", "O -3.90 1.90 0.40", "O -2.15 -1.87 3.32", "O 1.00 -0.73 -4.21"]}, "notes_on_the_results": {"doubts": ["The lowest form's or the saddle's largest moves, in the smaller cell and then in HSE06, add up to over 0.8 Å, so HSE06's value is less sure."]}, "warnings_in_any_run_including_those_set_aside": {"cutoff_below_recommended": "The cutoff of 420 eV is below the recommended 500 eV.", "lost_moment": "An atom or the cell lost its initial magnetic moment.", "changed_spin": "The magnetic moment of an atom or the cell changed by 0.1 Bohr magnetons between two SCF runs.", "neb_end_point": "The first end point has a residual force of 1.14 eV/Å, so the barrier from this end point is underestimated.", "barrier_in_doubt": "The path is highest at an end point, so it has no barrier, to the accuracy of force_tolerance."}, "run_times": ["a first look at one charge, with several r²SCAN relaxations side by side, in our DFT code (73 atoms): 264 s on 16 vCPUs (AMD EPYC).", "a stretch of the search, which is many r²SCAN relaxations and elastic bands, in our DFT code, 8 runs (73 to 244 atoms): 179 to 6,416 s each on 16 vCPUs (AMD EPYC).", "r²SCAN single point, in our DFT code, 2 runs (73 atoms): 16 to 20 s each on 16 vCPUs (AMD EPYC).", "r²SCAN single point, at the higher cutoff and on the finer mesh, in our DFT code, 9 runs (244 atoms): 68 to 93 s each on 16 vCPUs (AMD EPYC).", "relaxations in r²SCAN and then in HSE06, in our DFT code, 3 runs (73 atoms): 63 to 70 s each on 16 vCPUs (AMD EPYC).", "elastic bands in r²SCAN and then in HSE06, with their ends' relaxations, in our DFT code, 6 runs (73 atoms): 259 to 485 s each on 16 vCPUs (AMD EPYC).", "HSE06 single point, in our DFT code (73 atoms): 50 s on 16 vCPUs (AMD EPYC).", "r²SCAN single points that test a closed shell against spin-polarised states, in our DFT code, 3 runs (73 to 244 atoms): 43 to 184 s each on 16 vCPUs (AMD EPYC)."]}